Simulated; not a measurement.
{"formula": "VCr2Pt9", "space_group": "P4/mmm", "property": "magnetic moments under pressure", "method": {"name": "r²SCAN, from cells of slightly less and more volume with the shape and atoms relaxed, at 0 K", "program": "dft", "known_error": "In our tests of r²SCAN on three strongly magnetic metals, the net moment's fall with pressure was within 12% of the measured one in two of them, but three times too small in YFe₂, and in 29 crystals whose d ln m/d ln V was 1 or more, another meta-GGA found no magnetic order in half, and typically differed by a factor of two in the rest."}, "notes": ["The values leave out spin–orbit coupling.", "The remaining notes are on the crystal's structure and ground state.", "r²SCAN puts the magnetic metals Cr, Fe and Co too low in energy beside many of their compounds, so one that has been made can seem unstable, most of all where that element is among its competing phases.", "r²SCAN can give a metal moments that are too large, or that the real one lacks, and can choose the wrong order."], "structure": {"cell": {"a": 3.893, "c": 11.703}, "sites": [["V", "1a", 0, 0, 0], ["Cr", "2g", 0, 0, 0.336], ["Pt", "1c", 0.5, 0.5, 0], ["Pt", "2e", 0, 0.5, 0.5], ["Pt", "2h", 0.5, 0.5, 0.3318], ["Pt", "4i", 0, 0.5, 0.164]], "relaxed_in": "r²SCAN", "starting_structure": "a calculated one from the Alexandria database"}, "values": {"log_moment_slope_with_log_volume": 1.1, "hydrostatic_bulk_modulus_GPa": 244}, "ground_state": {"method": "r²SCAN", "program": "dft", "energy_above_hull_meV_per_atom": 2, "magnetic_order": "ferromagnetic"}, "notes_on_the_results": {"notes": ["With 2% less and more volume (steps of 0.02 in ln V), and the shape and atoms relaxed, in the same magnetic order, the pressure changes by +5.15 and −4.62 GPa, which is a bulk modulus of 244 GPa. Each 1% of volume changes a by 0.33% and c by 0.34%.", "The integral of the spin density's size, which is 0.79 μB per atom, changes by −2.13% when squeezed and by +2.28% when stretched, so d ln m/d ln V is 1.10. The net moment changes by −0.009 and +0.007 μB per formula unit."]}, "run_times": {"this_property": ["r²SCAN relaxation in a fixed cell, 7 runs (12 atoms, 486 k-points, spin-polarised): from 21 s (2 steps) to 50 s (4 steps) on 16 vCPUs, summing to 4.0 min."]}}